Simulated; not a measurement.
{"formula": "LaTc2Si2B", "space_group": "P4/mmm", "property": "electric field gradients and quadrupole couplings", "method": {"name": "r²SCAN", "program": "dft", "known_error": "In our tests on 74 crystals, 83 quadrupole couplings of various elements lay typically 10% from the measured ones, and within 25% four times in five, though small ones can be far off."}, "notes": ["The gradients are for atoms at rest. Vzz is the tensor's principal value of largest size. A coupling is the size of eQVzz/h, for the isotope's tabulated quadrupole moment Q (Stone, IAEA, INDC(NDS)-0833, 2021)."], "caution": "Some of these results are doubtful; see the notes after them.", "structure": {"cell": {"a": 4.232, "c": 5.404}, "sites": [["La", "1a", 0, 0, 0], ["Tc", "2e", 0, 0.5, 0.5], ["Si", "2h", 0.5, 0.5, 0.2424], ["B", "1b", 0, 0, 0.5]], "relaxed_in": "r²SCAN", "starting_structure": "a calculated one from the Alexandria database"}, "values": {"sites": {"La": {"Vzz_1e21_V_per_m2": -15.2, "asymmetry": 0.0, "isotope": "139La", "quadrupole_coupling_size_MHz": 75.7, "highest_NQR_line_MHz": 16.2}, "Tc": {"Vzz_1e21_V_per_m2": 9.3, "asymmetry": 0.84, "isotope": "99Tc", "quadrupole_coupling_size_MHz": 29.0, "highest_NQR_line_MHz": 4.55}, "Si": {"Vzz_1e21_V_per_m2": 2.52, "asymmetry": 0.0}, "B": {"Vzz_1e21_V_per_m2": 1.48, "asymmetry": 0.0, "Vzz_axis": "along c", "isotope": "11B", "quadrupole_coupling_size_MHz": 1.45, "highest_NQR_line_MHz": 0.727}}}, "ground_state": {"method": "r²SCAN", "program": "dft", "energy_above_hull_meV_per_atom": 0, "magnetic_order": "none"}, "notes_on_the_results": {"notes": ["By Löwdin's projections, B's p orbital along the axis of Vzz holds 0.70 electrons, and the two across it 0.88 each on average. These counts move charge from anions to cations, so they compare only between sites with like neighbours, and to about 0.03 electron. In our tests an imbalance of under 0.2 electron followed the gradient poorly.", "At La, Tc and Si, a coarser mesh of k-points may change the gradient by up to a quarter, or by 0.04 × 10²¹ V/m² where it is small.", "Where the asymmetry is near 1, Vzz's sign and axis say little."]}, "run_times": {"this_property": ["r²SCAN single point with electric field gradients (6 atoms, 3,920 k-points): 11 s on 16 vCPUs (Intel Xeon).", "r²SCAN single point with electric field gradients (6 atoms, 1,936 k-points): 31 s on 4 vCPUs (Intel Xeon).", "r²SCAN single point (6 atoms, 864 k-points): 21 s on 4 vCPUs (Intel Xeon).", "Together these used 6.4 vCPU-minutes."]}}